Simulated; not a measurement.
{"formula": "La3Pd3Zn", "space_group": "Cmcm", "property": "electric field gradients and quadrupole couplings", "method": {"name": "r²SCAN", "program": "our DFT code", "known_error": "In our tests on 74 crystals, 83 quadrupole couplings of various elements lay typically 10% from the measured ones, and within 25% four times in five, though small ones can be far off."}, "notes": ["The gradients are for atoms at rest. Vzz is the tensor's principal value of largest size. A coupling is the size of eQVzz/h, for the isotope's tabulated quadrupole moment Q (Stone, IAEA, INDC(NDS)-0833, 2021). A site's number counts its element's sites in the structure's order."], "caution": "Some of these results are doubtful; see the notes after them.", "values": {"sites": {"La1": {"Vzz_1e21_V_per_m2": 5.89, "asymmetry": 0.55, "Vzz_axis": "along b (towards a neighbouring Pd)", "isotope": "139La", "quadrupole_coupling_size_MHz": 29.3, "highest_NQR_line_MHz": 6.09}, "La2": {"Vzz_1e21_V_per_m2": 8.81, "asymmetry": 0.27, "Vzz_axis": "at 71° to its shortest bond (to Pd)", "isotope": "139La", "quadrupole_coupling_size_MHz": 43.9, "highest_NQR_line_MHz": 9.34}, "Pd1": {"Vzz_1e21_V_per_m2": 7.15, "asymmetry": 0.45, "isotope": "105Pd", "quadrupole_coupling_size_MHz": 114, "highest_NQR_line_MHz": 33.0}, "Pd2": {"Vzz_1e21_V_per_m2": 14.5, "asymmetry": 0.07, "isotope": "105Pd", "quadrupole_coupling_size_MHz": 231, "highest_NQR_line_MHz": 69.3}, "Zn": {"Vzz_1e21_V_per_m2": 7.83, "asymmetry": 0.27, "isotope": "67Zn", "quadrupole_coupling_size_MHz": 23.1, "highest_NQR_line_MHz": 6.83}}}, "structure": {"cell": {"a": 4.383, "b": 10.7, "c": 14.214}, "sites": [["La", "4c", 0, 0.0219, 0.25], ["La", "8f", 0, 0.2951, 0.1027], ["Pd", "4c", 0, 0.741, 0.25], ["Pd", "8f", 0, 0.4222, 0.5883], ["Zn", "4a", 0, 0, 0]], "relaxed_in": "r²SCAN", "starting_structure": "a calculated one from the Alexandria database"}, "ground_state": {"method": "r²SCAN", "program": "our DFT code", "energy_above_hull_meV_per_atom": 43, "magnetic_order": "none"}, "notes_on_the_results": {"notes": ["The gradient at Pd1 and Pd2 is what is left of large parts that cancel. In our repeats of gradients over 0.3 × 10²¹ V/m² that passed our other checks, our DFT code's and VASP's sizes differed by over a quarter at 3 of 36 sites of Pd and 12 of 55 of Pt.", "At Pd1, Pd2 and Zn, a coarser mesh of k-points may change the gradient by up to a quarter, or by 0.04 × 10²¹ V/m² where it is small."]}, "run_times": {"this_property": ["Our DFT code, r²SCAN single point with electric field gradients, 2 runs (14 atoms): 16 s (288 k-points) and 62 s (648 k-points) on 16 vCPUs (Intel Xeon)."]}}